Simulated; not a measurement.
{"formula": "Ca2Pt4Ga3Al", "space_group": "P-4m2", "property": "orbital make-up of the electronic states", "method": {"name": "r²SCAN, with Löwdin's projections of the states", "program": "our DFT code", "known_error": "In our tests on 61 crystals, our DFT code and VASP agreed within 0.05 eV on a centre and 1 point on a share nine times in ten, but another choice of orbitals often changes a share by 10 to 60% of itself, and typically moves a centre by 0.1 eV, or by 0.3 for an early metal's d and 0.7 for a metal's p."}, "notes": ["Our DFT code projects the states on free atoms' orbitals, made orthogonal by Löwdin's method, and our own script averages over energy, so counts and shares are approximate.", "A shell's centre is the mean energy of the middle 80% of its filled states, over all its element's atoms, and its marks are the means around their 10% and 90% points. Its count includes its share of the bonds, so a formally empty shell has one too.", "Energies are from the Fermi level, and states are counted down to −12 eV, or −17 for Ga 4s, Ga 4p and Al 3p. A shell may have gaps between its marks, so its centre is a mean and needn't be a level. Weight in a distant band can pull a mark far out, and the centre too.", "Densities of states are of both spins, and are converged to about 5%, except beside narrow peaks and in dips. Those at the Fermi level are averaged over about 0.1 eV, so beside a steep edge they take in its tail.", "The rest of the states lies in shells that aren't named, such as most elements' outer s, or in no orbital, as between the atoms. Most metals' empty p shells aren't projected on, so their neighbours' counts and shares take in part of that weight.", "The empty d shell of Ca is projected on for the shares, and not for the counts.", "The d shell of Ca is wide enough to take in part of the neighbours' states, so its weight at the Fermi level can be too high.", "These states are calculated without spin–orbit coupling, which would split Pt 5d."], "structure": {"cell": {"a": 4.124, "c": 10.874}, "sites": [["Ca", "2g", 0, 0.5, 0.248], ["Pt", "1a", 0, 0, 0], ["Pt", "1b", 0.5, 0.5, 0], ["Pt", "2g", 0, 0.5, 0.6354], ["Ga", "1c", 0.5, 0.5, 0.5], ["Ga", "2g", 0, 0.5, 0.8658], ["Al", "1d", 0, 0, 0.5]], "relaxed_in": "r²SCAN", "starting_structure": "a calculated one from the Alexandria database"}, "values": {"filled_shells": {"Pt 5d": {"electrons_per_atom": 9.1, "centre_eV": -3.79, "lower_mark_eV": -5.5, "upper_mark_eV": -2.3}, "Ga 4s": {"electrons_per_atom": 1.3, "centre_eV": -6.94, "lower_mark_eV": -9.3, "upper_mark_eV": -1.5}, "Ga 4p": {"electrons_per_atom": 2.4, "centre_eV": -3.57, "lower_mark_eV": -6.6, "upper_mark_eV": -0.5}, "Al 3p": {"electrons_per_atom": 2.1, "centre_eV": -3.9, "lower_mark_eV": -8.2, "upper_mark_eV": -0.4}}, "states_at_the_fermi_level_per_eV_per_atom": 0.41, "mean_states_per_eV_per_atom_in_ranges_from_the_fermi_level": {"−1.5 to 0 eV": 0.34, "−0.3 to 0 eV": 0.39, "0 to 0.3 eV": 0.41, "0 to 1.5 eV": 0.43}, "shares_at_the_fermi_level_percent": {"Ga 4p": 32, "Pt 5d": 21, "Ca 3d": 18, "Al 3p": 12, "Ga 4s": 5, "the rest": 12}, "states_at_the_fermi_level_per_eV_per_atom_of_its_element": {"Ca 3d": 0.37, "Pt 5d": 0.22, "Ga 4s": 0.064, "Ga 4p": 0.44, "Al 3p": 0.49}}, "ground_state": {"method": "r²SCAN", "program": "our DFT code", "energy_above_hull_meV_per_atom": 0, "magnetic_order": "none"}, "notes_on_the_results": {"notes": ["Within 1.5 eV of the Fermi level the density of states, per eV and atom and averaged over about 0.1 eV, is highest (0.49) at +0.75 eV. Within 1.5 eV of the Fermi level it is lowest (0.26) at the lower end of that range."]}, "run_times": {"this_property": ["Our DFT code, r²SCAN single point with density of states, 2 runs (10 atoms, 324 k-points, 1,536-point k-mesh for the density of states): 28 to 30 s each on 16 vCPUs (AMD EPYC).", "Of these, the runs added for the analysis of the shells (methods run: r²SCAN) used 8.0 vCPU-minutes.", "Of these, the runs added for the analysis of the Fermi level (methods run: r²SCAN) used 7.5 vCPU-minutes.", "A calculation may also rest on runs that weren't added for it."]}}